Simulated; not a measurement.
{"series": "Guests making the same hops into vacancies of amorphous W₆₄B₂₀N₁₆, in which only the guest changes", "guest": "Ga", "host": "amorphous W₆₄B₂₀N₁₆", "what": "One Ga atom on a site of W, hopping into a vacancy of that site's element beside it. A real glass needn't diffuse by vacancies, which can close up, above all when it's warm.", "method": "Plane-wave PAW DFT in our DFT code, in neutral cells at the host's own lattice, with a Gaussian smearing of 0.1 eV and no vibrational terms. r²SCAN relaxed the atoms to about 0.025 eV/Å, and ran climbing-image elastic bands to 0.06, at the one k-point (¼, ¼, ¼) and without the program's default test that a top has only one unstable direction. Its energies are single points with a search for lower electronic states, on a shifted 2×2×2 mesh, with a smooth cutoff centred on 510 eV, and are extrapolated to no smearing. PBEsol and RPBE have the same structures, scaled to the host's volume in that functional, with no relaxation or search of their own, so a very low barrier can come out negative. They start from r²SCAN's state, or for a foreign guest from V to Ni afresh, with a moment on it.", "search": "The learned potential PET-MAD-S 1.6 tried 24 random vacancies, each with up to three of its nearest like atoms. 24 stayed open at both ends of a hop with a barrier, and each took its easiest such hop. r²SCAN ran 12 of them for the host's own atom, and these are among those that it confirmed. So they aren't a fair sample of all its sites, and probably favour that atom over a guest. A guest starts from that atom's band. The potential also relaxed three bowed paths for it, and r²SCAN ran the lowest that went another way, if that was about as low. Other neighbours' hops, and the vacancy's way back round the guest, weren't tried.", "definitions": "The substitution energy is that of exchanging a host atom for the guest, with both elements as reservoirs. It and the binding count from any lower state to which the host relaxed once its atom was put back (host_settled_by_eV). A vacancy's formation energy is against its own element too. The binding is positive where the guest makes the vacancy cheaper to form. The barrier is the path's top over its start. The activation over the host's own atom is the guest's barrier, less that atom's on the same hop and less the binding. An element's reference is its crystal, relaxed in each functional: orthorhombic (α) Ga; body-centred cubic W. A rate is (kT/h) exp(−barrier/kT), with that prefactor assumed, for a guest that is already at the start. It ignores the hop back, and so is no rate of diffusion. Neighbours lie within 0.45 Å of the sum of the two covalent radii. Charges and volumes are Bader's, and are null where the program warned of unstable basins at or beside the guest, and for Be, whose charges proved erratic. Moments are Hirshfeld's, and in a host that is otherwise no magnet a small one on the cell alone may be an artefact. atoms_near lists those within 3.6 Å of the guest, by their x, y and z from it in Å. band is at the one k-point, and gives each image's distance of the guest from its start in Å, and its energy in eV. Of the other bands, an unfinished one was usually stopped as too high, so its top is no saddle, and one to no well ends under 0.05 eV below its top. band's_warnings are the program's own codes. estimated_change_at_a_relaxed_volume_eV comes from the pressures and the bulk modulus, and isn't included in any value.", "lab_check": "This sort of host hasn't been checked. In metallic glasses, changes between guests in the main method's mean activation over the host's own atom missed those in measured activation energies of diffusion by 105% of their size.", "known_errors": "Sites differ, and one guest's barriers in one host scatter by a median 60% of their mean. A missed path leaves a barrier too high. Twice as many bowed paths from another seed moved 48 barriers by a mean of 0.000 eV (0.0% of their mean size). Going from the one k-point to the mesh moved 1309 barriers of voids and vacancies by a mean of 0.05 eV (5% of their mean size), and a 3×3×3 mesh then moved 16 voids' barriers by a mean of 0.02 eV (1% of their mean size). VASP's r²SCAN, on the same structures, differed from 23 barriers by a mean of 0.005 eV (0.5% of their mean size). The test of a top's order left 13 voids' barriers unchanged, 12 of them in metallic glasses. Three more, in trial cells of nitrides, gave no comparison, as the repeat found a lower start. No larger cell was tried.", "the_host": {"cells": "3 periodic cells with no surface, chosen from four or five for a low energy and no strong Bragg peak, though so small a cell can be partly ordered or demixed. Learned potentials quenched them from the melt (NEP89, under 1 GPa, at about 10 and 200 K/ps; PET-MAD-S 1.6 at about 400 K/ps), with springs to keep hot anions from pairing. The learned PET-MAD-S 1.6 annealed each briefly and kept whichever of 630 or more local disturbances, swaps of unlike atoms among them, lowered it, and r²SCAN relaxed it to about zero stress. Such a glass can still settle further, and a deposited film can be more porous, less pure or crystalline.", "atoms_in_a_cell": {"B": 22, "N": 18, "W": 70}, "in_r²SCAN_without_spin": {"density_g_cm3": 16.06, "one_cell's_rough_bulk_modulus_GPa": 290, "states_at_the_Fermi_level_per_eV_and_atom": 0.43, "mean_Bader_charges_e": {"B": -0.95, "N": -1.54, "W": 0.7}}}, "over_the_hops": {"on_W_sites": {"substitution_energy_eV": {"count": 4, "mean": {"r²SCAN": 0.9, "PBEsol": 0.86, "RPBE": 0.93}, "r²SCAN's_range": [0.12, 1.46], "r²SCAN's_standard_error": 0.29, "methods'_agreement_beyond_0.05_eV": {"on_each_member's_sign": {"agree": 4, "disagree": 0}, "on_each_pair's_order": {"agree": 6, "disagree": 0}}}, "binding_to_the_vacancy_eV": {"count": 2, "mean": {"r²SCAN": 0.32, "PBEsol": 0.3, "RPBE": 0.37}, "r²SCAN's_range": [0.31, 0.33], "r²SCAN's_standard_error": 0.01, "methods'_agreement_beyond_0.05_eV": {"on_each_member's_sign": {"agree": 2, "disagree": 0}, "on_each_pair's_order": {"agree": 0, "disagree": 0, "too_close_to_tell": 1}}}, "barrier_eV": {"count": 2, "mean": {"r²SCAN": 0.22, "PBEsol": 0.18, "RPBE": 0.19}, "r²SCAN's_range": [0.06, 0.37], "r²SCAN's_standard_error": 0.16, "methods'_agreement_beyond_0.05_eV": {"on_each_member's_sign": {"agree": 1, "disagree": 0, "too_close_to_tell": 1}, "on_each_pair's_order": {"agree": 1, "disagree": 0}}}, "activation_over_the_host's_own_atom_eV": {"count": 2, "mean": {"r²SCAN": -0.99, "PBEsol": -0.85, "RPBE": -0.89}, "r²SCAN's_range": [-1.02, -0.97], "r²SCAN's_standard_error": 0.03, "methods'_agreement_beyond_0.05_eV": {"on_each_member's_sign": {"agree": 2, "disagree": 0}, "on_each_pair's_order": {"agree": 1, "disagree": 0}}}}}, "hops": [{"hop": 1, "cell": 2, "between_sites_of": "W", "barrier_eV": {"r²SCAN": 0.37, "PBEsol": 0.33, "RPBE": 0.35}, "end_over_start_eV": {"r²SCAN": -0.03, "PBEsol": 0.04, "RPBE": 0.07}, "substitution_energy_eV": {"r²SCAN": 0.86, "PBEsol": 0.81, "RPBE": 0.91}, "binding_to_the_vacancy_eV": {"r²SCAN": 0.33, "PBEsol": 0.3, "RPBE": 0.41}, "activation_over_the_host's_own_atom_eV": {"r²SCAN": -0.97, "PBEsol": -0.69, "RPBE": -0.84}, "barrier_of_the_host's_own_atom_eV": {"r²SCAN": 1.01, "PBEsol": 0.71, "RPBE": 0.78}, "vacancy's_formation_energy_with_no_guest_eV": {"r²SCAN": 1.49, "PBEsol": 1.82, "RPBE": 1.51}, "log10_of_the_hop's_rate_per_s": {"100 °C": {"r²SCAN": 7.9, "PBEsol": 8.4, "RPBE": 8.1, "spread": 0.5}, "400 °C": {"r²SCAN": 10.4, "PBEsol": 10.7, "RPBE": 10.5, "spread": 0.3}}, "in_r²SCAN": {"with_no_vacancy": {"distance_from_the_site_Å": 0.1, "neighbours": {"B": {"count": 2, "shortest_Å": 2.21, "mean_Å": 2.26}, "N": {"count": 1, "shortest_Å": 2.09, "mean_Å": 2.09}, "W": {"count": 8, "shortest_Å": 2.58, "mean_Å": 2.86}}, "charge_e": 0.55, "volume_Å³": 11.5, "moment_μB": 0.0}, "at_the_start": {"neighbours": {"B": {"count": 2, "shortest_Å": 2.21, "mean_Å": 2.22}, "W": {"count": 8, "shortest_Å": 2.67, "mean_Å": 2.9}}, "charge_e": 0.37, "volume_Å³": 13.7, "moment_μB": 0.0, "atoms_near": "B -0.03 2.13 -0.59; B -1.59 0.10 1.58; W -0.35 2.15 1.55; N -0.88 -0.88 -2.41; N 2.39 -1.08 -0.72; W -1.04 -2.31 1.13; W 1.32 -0.53 -2.41; W 0.38 -0.16 2.85; W -0.65 1.30 -2.59; W -2.38 1.81 0.00; N 0.67 -2.92 0.08; W 1.99 -1.86 1.26; W -2.32 -1.77 -1.15; B 2.65 0.02 2.20"}, "at_the_top": {"neighbours": {"B": {"count": 1, "shortest_Å": 2.17, "mean_Å": 2.17}, "N": {"count": 1, "shortest_Å": 2.24, "mean_Å": 2.24}, "W": {"count": 5, "shortest_Å": 2.59, "mean_Å": 2.82}}, "charge_e": 0.58, "volume_Å³": 13.1, "moment_μB": 0.0, "atoms_near": "B -0.82 1.85 -0.78; N 1.61 -1.32 -0.82; W -1.11 1.89 1.38; B -2.29 -0.19 1.35; W 0.54 -0.82 -2.55; W -0.40 -0.45 2.68; W 1.26 -2.19 1.17; B 1.89 -0.30 2.12; B 2.09 1.66 -1.36; N -0.08 -3.14 -0.12; N -1.64 -1.18 -2.42; W -1.39 1.00 -2.75; W -1.75 -2.64 0.99; W 1.25 2.00 2.40; W 0.97 3.23 -0.07; W -3.13 1.53 -0.18; W 3.20 -0.18 -1.40; B -0.36 2.89 -2.06"}, "moving_most_across_the_top": "the guest", "at_the_end": {"neighbours": {"B": {"count": 3, "shortest_Å": 2.28, "mean_Å": 2.36}, "N": {"count": 1, "shortest_Å": 2.08, "mean_Å": 2.08}, "W": {"count": 8, "shortest_Å": 2.61, "mean_Å": 2.84}}, "charge_e": 0.71, "volume_Å³": 11.6, "moment_μB": 0.0}, "jump_Å": 1.73, "neighbours_left_behind": 5, "other_atoms_that_moved_over_1_Å": [], "band": [[0.0, 0.0], [0.0, 0.13], [0.3, 0.13], [0.8], [1.0, 0.23], [1.4, 0.0], [1.7, -0.12]], "moved_with_spin": false, "rise_in_the_cell's_pressure_from_start_to_top_GPa": -0.3, "estimated_change_at_a_relaxed_volume_eV": {"barrier": -0.01}}}, {"hop": 2, "cell": 2, "between_sites_of": "W", "no_barrier": "From both sites the guest relaxed to within 1 Å of one place, so it makes no hop between them.", "no_binding": "The guest's places with and without the vacancy are 2.2 Å apart, so the difference between two sites would count as binding.", "doubts": ["At the start, the guest lies over 1 Å from its place in the hop of the host's own atom."], "substitution_energy_eV": {"r²SCAN": 1.15, "PBEsol": 1.13, "RPBE": 1.15}, "barrier_of_the_host's_own_atom_eV": {"r²SCAN": 1.18, "PBEsol": 1.02, "RPBE": 1.04}, "vacancy's_formation_energy_with_no_guest_eV": {"r²SCAN": 1.67, "PBEsol": 1.92, "RPBE": 1.61}, "in_r²SCAN": {"with_no_vacancy": {"distance_from_the_site_Å": 0.1, "neighbours": {"B": {"count": 1, "shortest_Å": 2.35, "mean_Å": 2.35}, "N": {"count": 1, "shortest_Å": 2.3, "mean_Å": 2.3}, "W": {"count": 10, "shortest_Å": 2.65, "mean_Å": 2.85}}, "charge_e": 0.35, "volume_Å³": 11.6, "moment_μB": 0.0}, "at_the_start": {"neighbours": {"B": {"count": 1, "shortest_Å": 2.28, "mean_Å": 2.28}, "W": {"count": 8, "shortest_Å": 2.63, "mean_Å": 2.91}}, "charge_e": 0.24, "volume_Å³": 14.8, "moment_μB": 0.0, "atoms_near": "B -0.46 1.65 1.50; B -1.01 -1.92 -1.45; W -2.41 -1.05 0.13; W 1.95 1.17 -1.50; N 2.09 0.14 1.79; W 2.43 -1.28 0.48; W -2.29 1.62 0.28; N 0.63 0.33 -2.78; W 0.33 2.92 -0.02; W 1.40 -1.63 -2.09; W 0.42 -3.10 -0.20; W -1.61 0.40 2.77; W 1.19 1.59 2.85"}}}, {"hop": 3, "cell": 3, "between_sites_of": "W", "barrier_eV": {"r²SCAN": 0.06, "PBEsol": 0.02, "RPBE": 0.04}, "end_over_start_eV": {"r²SCAN": -0.51, "PBEsol": -0.57, "RPBE": -0.52}, "substitution_energy_eV": {"r²SCAN": 0.12, "PBEsol": 0.22, "RPBE": 0.17}, "binding_to_the_vacancy_eV": {"r²SCAN": 0.31, "PBEsol": 0.3, "RPBE": 0.33}, "activation_over_the_host's_own_atom_eV": {"r²SCAN": -1.02, "PBEsol": -1.02, "RPBE": -0.94}, "barrier_of_the_host's_own_atom_eV": {"r²SCAN": 0.77, "PBEsol": 0.74, "RPBE": 0.65}, "vacancy's_formation_energy_with_no_guest_eV": {"r²SCAN": 1.85, "PBEsol": 2.05, "RPBE": 1.83}, "log10_of_the_hop's_rate_per_s": {"100 °C": {"r²SCAN": 12.1, "PBEsol": 12.6, "RPBE": 12.4, "spread": 0.5}, "400 °C": {"r²SCAN": 12.7, "PBEsol": 13.0, "RPBE": 12.9, "spread": 0.3}}, "in_r²SCAN": {"with_no_vacancy": {"distance_from_the_site_Å": 0.8, "neighbours": {"W": {"count": 8, "shortest_Å": 2.57, "mean_Å": 2.69}}, "charge_e": -0.01, "volume_Å³": 13.5, "moment_μB": 0.0}, "at_the_start": {"neighbours": {"W": {"count": 7, "shortest_Å": 2.62, "mean_Å": 2.74}}, "charge_e": 0.1, "volume_Å³": 14.9, "moment_μB": 0.0, "atoms_near": "N -0.74 1.84 -1.43; W -0.29 -2.55 -0.54; W -0.26 -1.62 2.06; W -0.50 1.04 2.41; W 0.59 2.57 0.39; W 2.11 -1.74 0.21; N 1.61 0.78 -2.27; W 2.73 0.89 -0.47; W -2.08 2.12 0.04; B 1.35 -2.15 -2.03; N 2.99 -0.18 1.37; W -2.18 0.68 -2.49; B 1.10 -0.16 3.39; W 0.65 -0.61 -3.47; W -2.71 -1.85 -1.47"}, "at_the_top": {"neighbours": {"W": {"count": 8, "shortest_Å": 2.55, "mean_Å": 2.85}}, "charge_e": 0.11, "volume_Å³": 15.3, "moment_μB": 0.0, "atoms_near": "N -0.20 1.97 -1.38; W 0.22 -2.50 -0.50; W 0.25 -1.54 2.11; W -0.02 1.12 2.42; W -1.62 2.25 0.07; W 1.05 2.63 0.39; W -1.67 0.78 -2.44; W 2.58 -1.64 0.25; W -2.20 -1.77 -1.43; N 2.10 0.86 -2.22; W 3.24 0.99 -0.43; B 1.85 -2.07 -1.99"}, "moving_most_across_the_top": "the guest", "at_the_end": {"neighbours": {"W": {"count": 10, "shortest_Å": 2.61, "mean_Å": 2.83}}, "charge_e": -0.01, "volume_Å³": 14.6, "moment_μB": 0.0}, "jump_Å": 1.85, "neighbours_left_behind": 3, "other_atoms_that_moved_over_1_Å": [], "band": [[0.0, 0.0], [0.3, 0.04], [0.5, 0.06], [0.7, 0.03], [1.1, -0.14], [1.3], [1.6, -0.42], [1.9, -0.46]], "moved_with_spin": false, "rise_in_the_cell's_pressure_from_start_to_top_GPa": -0.15, "estimated_change_at_a_relaxed_volume_eV": {"barrier": -0.01}}}, {"hop": 4, "cell": 3, "between_sites_of": "W", "no_barrier": "From both sites the guest relaxed to within 1 Å of one place, so it makes no hop between them.", "no_binding": "The guest's places with and without the vacancy are 2.5 Å apart, so the difference between two sites would count as binding.", "doubts": ["At the start, the guest lies over 1 Å from its place in the hop of the host's own atom."], "substitution_energy_eV": {"r²SCAN": 1.46, "PBEsol": 1.3, "RPBE": 1.49}, "barrier_of_the_host's_own_atom_eV": {"r²SCAN": 0.58, "PBEsol": 0.49, "RPBE": 0.55}, "vacancy's_formation_energy_with_no_guest_eV": {"r²SCAN": 2.36, "PBEsol": 2.52, "RPBE": 2.25}, "in_r²SCAN": {"with_no_vacancy": {"distance_from_the_site_Å": 0.1, "neighbours": {"B": {"count": 4, "shortest_Å": 2.12, "mean_Å": 2.23}, "W": {"count": 8, "shortest_Å": 2.61, "mean_Å": 2.87}}, "charge_e": 0.34, "volume_Å³": 11.3, "moment_μB": 0.0}, "at_the_start": {"neighbours": {"B": {"count": 2, "shortest_Å": 2.27, "mean_Å": 2.31}, "W": {"count": 9, "shortest_Å": 2.63, "mean_Å": 2.84}}, "charge_e": 0.09, "volume_Å³": 13.6, "moment_μB": 0.0, "atoms_near": "B -1.25 -1.66 0.94; B 1.26 1.59 1.18; W 0.94 -2.41 -0.51; W -0.35 2.66 0.12; W -0.21 -0.91 -2.61; W -1.91 1.05 -1.74; W -2.67 0.31 0.78; W 2.74 -0.22 0.61; W -0.48 1.29 2.52; W 2.20 -0.01 -1.97; W -2.54 -1.71 -1.16; N -0.88 -2.63 -1.88; N 3.16 1.45 -0.79"}}}], "run_times": ["r²SCAN relaxations and elastic bands in our DFT code, for a hop into a vacancy, 4 runs (109 atoms): 33 to 39 s each on one H200.", "searches for lower electronic states, and single points in r²SCAN, PBEsol and RPBE, in our DFT code, 7 runs (109 to 110 atoms): 34 to 102 s each on one H200.", "a search for paths on the learned potential PET-MAD-S 1.6, 4 runs (109 atoms): 65 to 485 s each on 4 vCPUs (AMD EPYC).", "r²SCAN relaxations and elastic bands in our DFT code, for a hop into a vacancy, 4 runs (109 atoms): 18 to 43 s each on one H100.", "searches for lower electronic states, and single points in r²SCAN, PBEsol and RPBE, in our DFT code, 8 runs (109 to 110 atoms): 31 to 90 s each on one H100.", "r²SCAN relaxations in our DFT code, of a guest on the host's site, 4 runs (110 atoms): 146 to 437 s each on 8 vCPUs (AMD EPYC 9755, Intel Xeon Platinum 8488C).", "r²SCAN relaxation of an element's crystal in our DFT code, 2 runs (1 to 4 atoms): 9 to 23 s each on 8 vCPUs (AMD EPYC).", "PBEsol relaxation of an element's crystal in our DFT code, 2 runs (1 to 4 atoms): 7 to 18 s each on 8 vCPUs (AMD EPYC).", "RPBE relaxation of an element's crystal in our DFT code, 2 runs (1 to 4 atoms): 8 to 18 s each on 8 vCPUs (AMD EPYC)."]}